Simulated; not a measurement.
{"formula": "Cs6CdF8", "space_group": "R-3", "property": "refractive index and optical absorption", "method": {"name": "r²SCAN by independent particles, moved to HSE06's gap, without excitons, local fields, phonons or spin–orbit coupling", "program": "dft", "known_error": "In our tests on 54 crystals with direct gaps over 1.2 eV, it missed the refractive index measured below the gap by 3% on average, while Abbe numbers were about a quarter too high, and absorption near the edge was often only half the measured."}, "notes": ["The onsets rest on HSE06's gap, which is too narrow in such halides, and leave out excitons, which lower a real edge and so take back part of that error. In our tests on five, that gap lay from 1.5 eV under the measured edge of absorption to 0.3 above it.", "The remaining notes are on the crystal's structure and ground state.", "The gap of a halide in r²SCAN is typically 25 to 35% too narrow, by our tests."], "values": {"refractive_index_at_long_wavelengths": 1.54, "electronic_permittivity": 2.37, "refractive_index_at_589_nm": 1.55, "birefringence_at_long_wavelengths": 0.003, "birefringence_at_589_nm": 0.003, "abbe_number": 72, "onset_of_direct_absorption_at_1_per_μm_eV": 7.07, "onset_above_band_gap_eV": 0.2, "onset_of_direct_absorption_at_10_per_μm_eV": 7.96, "direct_absorption_at_589_nm_per_μm": 0, "efficiency_of_an_ideal_solar_cell_0.5_μm_thick_by_direct_absorption_percent": 0.0}, "structure": {"cell": {"a": 8.474, "c": 17.424}, "sites": [["Cs", "18f", 0.0226, 0.4053, 0.913], ["Cd", "3a", 0, 0, 0], ["F", "6c", 0, 0, 0.343], ["F", "18f", 0.0106, 0.2259, 0.0735]], "relaxed_in": "r²SCAN", "starting_structure": "a calculated one from the Alexandria database"}, "ground_state": {"method": "r²SCAN", "program": "dft", "energy_above_hull_meV_per_atom": 49, "magnetic_order": "none"}, "notes_on_the_results": {"notes": ["Every transition is moved up by 1.20 eV, which makes the least direct gap 6.88 eV, as in HSE06. That is also its band gap, to within 0.02 eV.", "The transition across r²SCAN's least direct gap, at Γ, is forbidden or nearly so: its Kane energy 2|p|²/m is under 0.01 eV. The first transition at that point whose mean Kane energy is 1 eV or more lies 0.12 eV higher.", "Some polarisation reaches 1 per μm at 7.03 eV, and at 7.21 eV all of them do, a spread of 0.17 eV. By axis, it is first reached at 7.03 eV across c and 7.21 eV along c.", "Up to 14 eV, the mean ε₂, smoothed by 0.1 eV, has peaks of 1.3 at 8.7 eV, 1.9 at 9.6 eV and 1.8 at 10.4 eV."]}, "run_times": {"this_property": ["HSE06 single point with band energies (15 atoms, 3×3×3 k-mesh, bands at 3 k-points): 30 s on 16 vCPUs (Intel Xeon).", "r²SCAN single point with independent-particle optics (15 atoms, 50 k-points, 137 bands, k·p interpolation between the k-points): 28 s on 4 vCPUs (AMD EPYC).", "r²SCAN single point with independent-particle optics (15 atoms, 50 k-points, 1 k-point for the optics, 43 empty bands): 12 s on 4 vCPUs (AMD EPYC).", "Together these used 11 vCPU-minutes."]}}